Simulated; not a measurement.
{"formula": "Ta3Nb", "space_group": "P4/mmm", "property": "electric field gradients and quadrupole couplings", "method": {"name": "r²SCAN", "program": "dft", "known_error": "In our tests on 74 crystals, 83 quadrupole couplings of various elements lay typically 10% from the measured ones, and within 25% four times in five, though small ones can be far off."}, "notes": ["Spin–orbit coupling is left out, which can move the gradients at and beside Ta. In our tests it moved some heavy elements' by next to nothing, and Bi's in Bi₂Se₃ by over half."], "caution": "Some of these results are doubtful; see the notes after them.", "structure": {"cell": {"a": 4.674, "c": 3.304}, "sites": [["Ta", "1a", 0, 0, 0], ["Ta", "2e", 0, 0.5, 0.5], ["Nb", "1c", 0.5, 0.5, 0]], "relaxed_in": "r²SCAN", "starting_structure": "a calculated one from the Alexandria database"}, "values": {"sites": null}, "ground_state": {"method": "r²SCAN", "program": "dft", "energy_above_hull_meV_per_atom": 9, "magnetic_order": "none"}, "notes_on_the_results": {"notes": ["The gradients are for atoms at rest. Vzz is the tensor's principal value of largest size, in 10²¹ V/m², and η its asymmetry. C_Q is the size of eQVzz/h, for ⁹³Nb, which has spin 9/2 and Q = −320 mb (Stone, IAEA, INDC(NDS)-0833, 2021). A site's number counts its element's sites in the structure's order. None is given as a value, since a gradient at Nb didn't settle.", "The gradient at Nb didn't settle, since its Vzz of about +0.31 changes by 0.10 on a coarser mesh of k-points.", "Vzz at other sites: Ta1 −0.70, Ta2 −2.97 (with η = 0.92, so of unsure sign).", "At another element's site that isn't called unsure, a coarser mesh of k-points may change the gradient by up to a quarter, or by 0.04 × 10²¹ V/m² where it is small."]}, "run_times": {"this_property": ["r²SCAN single point with electric field gradients (4 atoms, 13,872 k-points): 13 s on 16 vCPUs (AMD EPYC).", "r²SCAN single point with electric field gradients (4 atoms, 5,408 k-points): 21 s on 4 vCPUs (AMD EPYC).", "Together these used 4.9 vCPU-minutes."]}}